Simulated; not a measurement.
{"formula": "NaAg2", "space_group": "Fd-3m", "property": "plasma frequency and Fermi velocity", "method": {"name": "r²SCAN", "program": "The DFT code and BoltzTraP2 26.3.1", "known_error": "In our tests on 28 metals, its plasma frequencies missed the measured ones by 13% in the median and were mostly too high, most of all in the magnets Fe and FeSn, at 1.7 and 2.6 times the measured."}, "notes": ["BoltzTraP2 interpolated the bands from 165 irreducible k-points. The sums over the Fermi surface are at 300 K, without spin–orbit coupling. The plasma frequency is Drude's, unscreened. All electrons are taken to have one mean free path λ, which isn't calculated. Correlations that make electrons heavier are left out."], "caution": "The crystal's structure or ground state is in some doubt; see the notes after the results.", "values": {"plasma_frequency_eV": 6.17, "rms_fermi_velocity_1e5_m_per_s": 10.6, "resistivity_times_mean_free_path_1e-16_ohm_m2": 13.8}, "structure": {"origin_choice": 2, "cell": {"a": 7.916}, "sites": [["Na", "8a", 0.125, 0.125, 0.125], ["Ag", "16d", 0.5, 0.5, 0.5]], "relaxed_in": "r²SCAN", "starting_structure": "a measured one from the Crystallography Open Database"}, "ground_state": {"method": "r²SCAN", "program": "dft", "energy_above_hull_meV_per_atom": 0, "magnetic_order": "none"}, "notes_on_the_results": {"notes": ["On their own k-mesh, these sums have 0.27 states per eV and atom at the Fermi level.", "The remaining notes are on the crystal's structure and ground state.", "Learned potentials relaxed some other structures of this formula and put them higher, and DFT didn't calculate them, so one may still be lower."]}, "run_times": {"this_property": ["r²SCAN single point with band energies, 3 runs (6 atoms, 7×7×7 k-mesh): from 4 s (bands at 35 k-points) to 14 s (bands at 165 k-points) on 4 vCPUs (AMD EPYC), summing to 26 s.", "r²SCAN single point with band energies, 2 runs (6 atoms, 7×7×7 k-mesh, bands at 320 k-points): 7 to 10 s each on 16 vCPUs (AMD EPYC).", "BoltzTraP2, band interpolation and Boltzmann transport, 3 runs (6 atoms, 3 bands): from 12 s (35 irreducible k-points) to 13 s (165 irreducible k-points) on 4 vCPUs (AMD EPYC), summing to 37 s.", "Together these used 8.7 vCPU-minutes."]}}